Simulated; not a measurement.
{"film": "amorphous In–Ga–Zn oxide (In:Ga:Zn = 1:2:1)", "defect": "one H in an oxygen vacancy", "method": "Plane-wave PAW DFT in VASP 6.6.1, with the potentials In_d, Ga_d_GW, Zn, O and H, at 450 eV, in a periodic amorphous cell of about 72 metal atoms, made self-consistent at the one k-point (¼, ¼, ¼). Each run begins with a rough one in PBEsol, which in a charged cell gives a BRMIX warning, as it starts from neutral atoms. Every run is a single point at a structure that r²SCAN relaxed in our DFT code, in a cell that a learned potential had quenched. A defect's structure is a minimum from a search about one site. It needn't be the lowest there, nor its charge the stable one. The cell has one defect for about 100 O, and a uniform background cancels any charge. Its O are matched to the perfect film's by the least movement, which also names any vacant site, and a distance from the defect is from the nearest of that site and its H. r²SCAN and LAK are meta-GGAs, and HSE06 is a screened hybrid. A shift is a core electron's binding energy, as XPS sees it, less its element's mean in the perfect cell. An initial-state shift has no hole, and is that of the depth of r²SCAN's 1s level, for the metals too. A shift with the hole comes from the cost in total energy of taking an electron from one atom's O 1s, In 3d, Ga 2p or Zn 2p shell and out of the cell, while the valence electrons relax, without spin, and the atoms and the other core electrons are held. That cost less the 1s level's depth is set against its mean over eight O, or two atoms of that metal, drawn at random from the perfect cell, and the difference is added to the initial-state shift. A defect's cell is aligned with the perfect one on the levels of the half of the atoms that lie furthest from the defect. The atoms described are any hydroxyl's O, the nearest metal to any H on metal and, where electrons are trapped, the nearby metal or pair of metals whose spheres gain most s electrons in r²SCAN. Beside an H, those must also match the metals that hold the electrons in our DFT code. If that leaves no O or no metal, the most changed one is added, which is that within 4 Å whose 1s level the defect moves most, up or down. In, Ga and Zn count as bonded to O within 2.65, 2.35 and 2.5 Å, and to H within 2.45, 2.2 and 2.25, and H to O within 1.3.", "film's_making": "The film is modelled by 8 cubic, periodic and stoichiometric cells of 171 atoms, with no surface and no hydrogen of their own. A learned potential cooled each from a melt, at 10 K/ps from 1,900 to 700 K, at no pressure. r²SCAN relaxed the cells to zero pressure, though a cube keeps a shear stress of about 1 GPa, and aged them: it put a vacancy (neutral, and +2) or a proton at each O, or a hydride beside each metal atom, relaxed, undid that and relaxed again, and kept any form that was over 0.04 eV lower with no O–O or metal–metal bond. A wider search can still find lower ones. A sputtered or ALD film isn't made so, and its structure may differ.", "known_errors": "An initial-state shift can have the wrong sign beside a defect: in our first 450 or so defects, r²SCAN's hole added 0.4 to 1.0 eV at a hydroxyl, and took 0.3 to 1.0 eV from a metal with trapped electrons, 0.2 ± 0.1 from a hydride's metal and 0.1 ± 0.2 from an O beside a vacancy. Beside a charged defect that was alone, with no free carriers, the shifts would be roughly 0.2 eV higher for each positive charge and lower for each negative one, which can be 100% of them, and that isn't added. The few drawn atoms leave the zero of the shifts with a hole unsure by about 0.04 eV, or 8% of a shift of 0.5 eV. In five defects' cells, a cutoff of 600 eV or four k-points moved r²SCAN's shifts by at most 0.01 eV, or 2% of their mean size. Between gases, such shifts were within about 5% of those of PySCF with all electrons, though each metal had only two or three gases. No larger cell was tried, and no second code has repeated a film.", "lab_check": "Against hydroxyls' measured O 1s shifts in eight crystalline hydroxides and oxyhydroxides, r²SCAN's were 14% (0.16 eV) off on average, mostly too small, which passes our bar of 25%. LAK's and HSE06's were 12% off. In amorphous InGaZnO₄, ZnGa₂O₄ and ZnAl₂O₄, seven separations of O 1s from a metal's line, less the same in that metal's own oxide, were 92% (0.23 eV) off in r²SCAN, which misses that bar, though the sources themselves scatter by 0.1 to 0.3 eV. The shifts of metal–metal bonds in GaSe and InSe had the right sign and were 33% too small, but are too few for a test. No shift at a vacancy or a hydride was checked.", "series": "XPS shifts: single H atoms in oxygen vacancies in amorphous In–Ga–Zn oxide (In:Ga:Zn = 1:2:1)", "cell": {"name": "cell 3, site 106", "atoms_with_no_defect": "In18 Ga36 Zn18 O99", "side_Å": 12.83, "film's_density_g/cm³": 5.66}, "charge": "−1", "hydrogen_is": "H on metal", "metals_about_the_vacant_site_in_the_perfect_film": "InGa2Zn", "atoms_within_4_Å_of_the_defect_or_described_below,_by_their_numbers_in_this_cell,_xyz_in_Å": "the vacant site: -2.39 -2.98 -0.60; H 170: 0.00 0.00 0.00; Ga 25: -1.03 1.15 0.61; Ga 22: 1.14 -1.32 0.21; Ga 36: -3.74 -3.36 -1.74; In 2: -1.76 -1.37 -1.59; O 155: -0.54 -2.28 -0.08; In 8: -0.90 -4.43 -1.46; O 138: -0.25 2.32 -0.56; O 125: 1.81 -0.28 1.69; Zn 68: -1.22 -2.89 1.61; O 122: -2.52 0.40 -0.43; O 133: -0.80 0.66 2.40; O 106: 2.03 -0.77 -1.46; O 143: -2.59 -4.40 -2.92; O 86: -4.72 -4.60 -0.71; O 72: -0.33 -2.75 -2.66; O 120: -0.48 -0.01 -2.89; O 97: -2.17 -5.93 -0.44; In 13: -3.58 -5.38 1.12; O 103: -2.58 -1.71 2.32; O 101: -5.36 -1.69 -0.07; In 14: 0.19 1.93 -2.65; O 115: -2.72 -1.41 -3.57; O 130: -1.83 -4.77 2.26; O 165: -4.57 -3.79 1.94; O 107: 0.35 -4.94 0.23; In 15: -4.17 -0.31 0.85; In 9: 1.06 1.05 3.22; Zn 55: -1.62 -3.05 -4.14; O 156: -5.15 -2.89 -2.98; O 110: 0.60 -2.80 2.29; O 73: 2.43 -2.74 0.31; O 84: -2.04 2.79 1.34; In 12: 1.06 -1.37 -3.35; O 126: 2.27 2.30 -2.00; In 4: 3.52 0.79 -1.29", "about_this_form": ["This form is a minimum in r²SCAN, but not in HSE06. Relaxing it in HSE06 in our DFT code led to another structure, with a move of 0.7 Å. All values here, HSE06's included, are at r²SCAN's structure.", "A wider search in r²SCAN has since found a lower form at this site and charge.", "Its H is bonded as at charge +1, and metals nearby trap the two further electrons. Except in Ga-rich films with no In, such forms nearly always lie over their site's form at +1 in HSE06, even with the Fermi level at the conduction edge."], "atoms": [{"line": "O 1s of atom 155", "is": "the most changed O within 4 Å", "neighbours_(and_how_many_O_each_metal_has)": "Zn at 1.93 Å (4 O), Ga at 1.96 Å (4 O), In at 2.14 Å (5 O), In at 2.58 Å (6 O)", "from_the_defect_Å": 2.04, "in_the_perfect_film": "Ga at 1.84 Å (4 O), Ga at 2.06 Å (5 O), In at 2.10 Å (6 O), Zn at 2.25 Å (5 O)", "moved_from_there_Å": 1.35, "initial-state_shift_in_r²SCAN_eV": -0.57, "of_which_the_change_from_the_perfect_film_eV": -0.63, "shift_with_the_hole_eV": {"r²SCAN": -0.95, "LAK": -1.01, "HSE06": -1.02}}, {"line": "Ga 2p of atom 25", "is": "the nearest metal to an H on metal", "neighbours": "O at 1.84, 1.86, 1.97 and 2.06 Å; H at 1.66 Å; nearest metal In at 3.20 Å", "from_the_defect_Å": 1.66, "in_the_perfect_film": "O at 1.83, 1.84, 1.95, 2.06 and 2.14 Å; nearest metal In at 3.16 Å", "moved_from_there_Å": 0.21, "initial-state_shift_in_r²SCAN_eV": -0.12, "of_which_the_change_from_the_perfect_film_eV": -0.24, "shift_with_the_hole_eV": {"r²SCAN": -0.37, "LAK": -0.36, "HSE06": -0.39}}, {"line": "Ga 2p of atom 36", "is": "a metal with a share of the trapped electrons", "neighbours": "O at 1.89, 1.94 and 1.95 Å; nearest metal In at 2.81 Å", "from_the_defect_Å": 1.81, "in_the_perfect_film": "O at 1.83, 1.89, 1.90 and 1.91 Å; nearest metal In at 3.00 Å", "moved_from_there_Å": 0.23, "s_electrons_gained_in_r²SCAN": 0.13, "initial-state_shift_in_r²SCAN_eV": -0.16, "of_which_the_change_from_the_perfect_film_eV": -0.47, "shift_with_the_hole_eV": {"r²SCAN": -0.81, "LAK": -0.83, "HSE06": -0.87}}, {"line": "In 3d of atom 2", "is": "a metal with a share of the trapped electrons", "neighbours": "O at 2.14, 2.20, 2.25, 2.26 and 2.27 Å; nearest metal Ga at 2.81 Å", "from_the_defect_Å": 2.0, "in_the_perfect_film": "O at 2.10, 2.14, 2.17, 2.19, 2.19 and 2.22 Å; nearest metal Zn at 3.06 Å", "moved_from_there_Å": 0.25, "s_electrons_gained_in_r²SCAN": 0.05, "initial-state_shift_in_r²SCAN_eV": -0.04, "of_which_the_change_from_the_perfect_film_eV": 0.22, "shift_with_the_hole_eV": {"r²SCAN": -0.48, "LAK": -0.51, "HSE06": -0.57}}], "other_atoms_within_4_Å": {"columns": "the atom (and its neighbours), its distance from the defect in Å, its initial-state shift in r²SCAN, and the change in that from the perfect film, in eV", "rows": ["Ga 22 (4 O and 1 H, was 4 O) 1.75 -0.29 -0.03", "In 8 (6 O) 2.25 -0.12 0.28", "O 138 (In2Ga) 2.40 -0.65 -0.27", "O 125 (InGa2) 2.49 -0.56 -0.21", "Zn 68 (4 O, was 5 O) 2.51 0.00 -0.28", "O 122 (In3Ga) 2.59 0.77 0.01", "O 133 (InGa2) 2.61 -0.20 -0.01", "O 106 (In2Ga) 2.62 -0.54 -0.21", "O 143 (InGaZn2) 2.73 -0.23 -0.33", "O 86 (InGa2) 2.84 -0.23 -0.17", "O 72 (In3Zn) 2.92 -0.72 -0.38", "O 120 (In4) 2.93 -0.24 -0.21", "O 97 (In2Ga) 2.96 -0.21 0.18", "In 13 (6 O) 3.18 0.07 0.13", "O 103 (InGa2Zn) 3.19 0.26 0.04", "O 101 (InGaZn) 3.28 0.04 -0.12", "In 14 (6 O) 3.28 -0.27 -0.10", "O 115 (In2Zn2) 3.38 -0.48 -0.37", "O 130 (InGaZn2) 3.42 0.59 0.38", "O 165 (In2Ga2) 3.45 -0.03 -0.03", "O 107 (In2Ga2) 3.47 -0.26 -0.22", "In 15 (6 O) 3.52 0.35 0.06", "In 9 (5 O) 3.55 -0.03 0.03", "Zn 55 (5 O) 3.62 -0.71 -0.36", "O 156 (Ga2Zn2) 3.65 0.19 -0.32", "O 110 (Ga2Zn) 3.67 -0.44 -0.27", "O 73 (Ga3) 3.68 -0.32 -0.33", "O 84 (InGa2Zn) 3.71 -0.08 0.02", "In 12 (5 O) 3.77 -0.23 -0.26", "O 126 (In2Ga) 3.80 -0.34 -0.05", "In 4 (6 O) 3.84 -0.44 0.02"]}, "initial-state_shifts_in_r²SCAN_of_the_cell's_98_O": {"mean_change_from_the_perfect_film_of_the_22_within_4_Å_eV": -0.16, "greatest_eV": {"here": 0.82, "at_the_same_sites_in_the_perfect_film": 0.86}, "number_over_+0.8_eV": {"here": 1, "at_the_same_sites_in_the_perfect_film": 1}}, "rough_addition_to_the_shifts_beside_the_defect_if_it_were_alone,_with_no_background_or_free_carriers,_as_a_point_charge_in_the_film's_calculated_static_permittivity_eV": -0.22, "mean_seconds_for_one_hole_on_16_vCPUs,_with_the_last_two_starting_from_r²SCAN's_orbitals": {"the start in PBEsol": 266, "r²SCAN": 475, "LAK": 558, "HSE06": 3243}, "run_times": ["r²SCAN ground state, with core levels and field gradients, in VASP, 2 runs (171 atoms): 829 to 1,040 s each on 16 vCPUs (Intel Xeon).", "single points with a core hole in r²SCAN, then LAK, then HSE06, in VASP, 4 runs (171 atoms): 2,733 to 5,755 s each on 16 vCPUs (AMD EPYC, Intel Xeon).", "LAK ground state, with core levels and field gradients, in VASP (171 atoms): 986 s on 16 vCPUs (AMD EPYC).", "HSE06 ground state, with core levels and field gradients, in VASP (171 atoms): 4,778 s on 16 vCPUs (AMD EPYC)."]}